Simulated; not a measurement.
{"formula": "KHF2", "space_group": "I4/mcm", "property": "band gap under pressure", "method": {"name": "r²SCAN, from cells of slightly less and more volume with the shape and atoms relaxed, at 0 K", "program": "dft", "known_error": "In our tests of r²SCAN on nine mostly stiff crystals without moments, the gap's dE/d ln V was on average 1.0 eV from the measured one and its dE/dP 7 meV per GPa, though a soft crystal's error per GPa can be many times that."}, "notes": ["The remaining notes are on the crystal's structure and ground state.", "The gap of a halide in r²SCAN is typically 25 to 35% too narrow, by our tests."], "structure": {"cell": {"a": 5.615, "c": 6.731}, "sites": [["K", "4a", 0, 0, 0.25], ["H", "4d", 0, 0.5, 0], ["F", "8h", 0.1434, 0.6434, 0]], "relaxed_in": "r²SCAN", "starting_structure": "a measured one from the Crystallography Open Database"}, "values": {"gap_slope_with_pressure_meV_per_GPa": 152, "gap_slope_with_log_volume_eV": -4.79, "least_direct_gap_slope_with_log_volume_eV": -4.91, "hydrostatic_bulk_modulus_GPa": 31.5}, "measured": ["Measured: bulk modulus 25.1 GPa (powder)."], "ground_state": {"method": "r²SCAN", "program": "dft", "energy_above_hull_meV_per_atom": 0, "band_gap_eV": 7.99, "magnetic_order": "none"}, "notes_on_the_results": {"notes": ["With 2% less and more volume (steps of 0.02 in ln V), and the shape and atoms relaxed, the pressure changes by +0.66 and −0.60 GPa, which is a bulk modulus of 31.5 GPa. Each 1% of volume changes a by 0.29% and c by 0.42%.", "The r²SCAN gap changes by +97 meV when squeezed and by −95 meV when stretched, so dE/d ln V is −4.79 eV and dE/dP is 152.0 meV per GPa.", "The least direct gap changes by +99 meV when squeezed and by −97 meV when stretched, so its dE/d ln V is −4.91 eV and its dE/dP is 155.9 meV per GPa."]}, "run_times": {"this_property": ["r²SCAN relaxation in a fixed cell, 5 runs (8 atoms, 7×7×7 k-mesh): from 7 s (1 step) to 10 s (3 steps) on 4 vCPUs (AMD EPYC), summing to 42 s.", "r²SCAN single point with band energies, 3 runs (8 atoms, 5×5×5 k-mesh, bands at 38 k-points): 6 to 8 s each on 4 vCPUs (AMD EPYC), summing to 20 s.", "Together these used 4.1 vCPU-minutes."]}}